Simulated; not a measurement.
{"formula": "Pb", "space_group": "Fm-3m", "property": "relaxed structure and ground state", "method": {"name": "RPBE", "program": "dft", "in_general": "The crystal is relaxed with density functional theory in a plane-wave PAW code, using RPBE, a GGA functional, with spin. DFT starts from a learned potential's guess (PET-MAD or PET-OMat) where that lies near the starting structure, and from the starting structure too where the guess goes far. A few collinear magnetic orders are tried wherever a moment survives, and the relaxation keeps the starting symmetry unless such an order lowers it. All this is at 0 K, for perfectly ordered crystals, without zero-point energy, spin–orbit coupling, a Hubbard U or long-range dispersion forces."}, "structure": {"cell": {"a": 5.109}, "sites": [["Pb", "4a", 0, 0, 0]], "relaxed_in": "RPBE", "starting_structure": "a measured one from the Crystallography Open Database", "before_relaxation": {"space_group": "Fm-3m", "cell": {"a": 4.95}, "sites": [["Pb", "4a", 0, 0, 0]]}}, "values": {"volume_Å3_per_atom": 33.34, "density_g_per_cm3": 10.32, "formation_energy_eV_per_atom": 0.0, "band_gap_eV": 0.0, "magnetic_order": "none"}, "measured": ["Measured at an unlisted temperature: a = 4.950 Å (Bouad et al., Journal of Solid State Chemistry 173, 189, 2003; COD 1531228). The relaxed volume is 9.9% larger."], "notes_on_the_results": {"notes": ["Relaxed Pb: space group Fm-3m, 1 atom in the primitive cell, 33.34 Å³ per atom, 10.32 g/cm³", "Neighbours: Pb has 12 Pb at 3.61 Å [cuboctahedron].", "Formation energy: 0.000 eV per atom, from fcc Pb (space group Fm-3m).", "Magnetism: no moments survive from a start with parallel spins.", "Band gap (RPBE): none, so it is a metal. The density of states at the Fermi level, averaged over about 0.1 eV, is 0.55 per eV per atom."]}, "run_times": {"this_calculation": ["RPBE single point (1 atom, 7×7×7 k-mesh, spin-polarised): 2 s on 4 vCPUs (AMD EPYC).", "RPBE relaxation, 2 runs (1 atom): 4 s (14×14×14 k-mesh, 5 steps) and 5 s (18×18×18 k-mesh, 4 steps) on 4 vCPUs (AMD EPYC).", "RPBE single point with band energies (1 atom, 11×11×11 k-mesh, bands at 199 k-points): 1 s on 4 vCPUs (AMD EPYC).", "Together these used 48 vCPU-seconds."]}}